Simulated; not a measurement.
{"formula": "Ba3Rh2Zn4", "space_group": "C2/m", "property": "optical response and colour of a metal", "method": {"name": "r²SCAN", "program": "dft", "known_error": "In our tests on 21 metals, its reflectance near 633 nm missed the measured one by 4 percentage points in the median, but by 19 to 28 in copper, TiN and AuAl₂, and in an earlier test by 38 in VN."}, "notes": ["The spectrum is that of independent particles, without local fields or spin–orbit coupling. The free electrons' damping isn't calculated, but taken as 0.1 eV. The transitions between bands are smeared by 0.1 eV, and their lifetimes, which would smooth peaks and dips, are left out.", "A reflectance is a flat surface's at normal incidence, and the colour is that of its mirror reflection in daylight. They and ε are means over polarisations. The film is free-standing and has that mean ε, and the sunlight is AM1.5G. The sphere is far smaller than the wavelength, and a value for a range is a mean over photon energy.", "The lowest plasmon is taken as the first energy at which ε₁ rises through zero with an ε₂ under 2, or under 5 if that zero is sharp. The strongest peak of energy loss can lie far higher. Over 8 eV ε₁ often grazes zero, so the plasmon can be many eV wide, and another zero could have counted. Its energy hasn't been tested against measurement."], "structure": {"cell": {"a": 11.93, "b": 4.412, "c": 9.523, "beta": 110.74}, "sites": [["Ba", "2a", 0, 0, 0], ["Ba", "4i", 0.3889, 0, 0.3141], ["Rh", "4i", 0.3202, 0, 0.6941], ["Zn", "4i", 0.1622, 0, 0.4261], ["Zn", "4i", 0.274, 0, 0.9294]], "relaxed_in": "r²SCAN", "starting_structure": "a calculated one from the Alexandria database"}, "values": {"unscreened_plasma_energy_of_free_electrons_eV": 2.75, "least_unscreened_plasma_energy_over_polarisations_eV": 2.32, "polarisation_of_plasmon_and_onset": "in the direction in which the crystal conducts best", "lowest_plasmon_eV": 9.68, "interband_onset_eV": null, "reflectance_percent": {"450 nm": 55, "550 nm": 56, "633 nm": 55, "650 nm": 55}, "permittivity_at_633_nm": {"ε1": -3.4, "ε2": 16}, "interband_ε2": {"0.5 eV": 64, "0.75 eV": 37, "1 eV": 26, "1.25 eV": 22, "1.5 eV": 20, "2 eV": 16, "3 eV": 7.6, "5 eV": 4.0}, "plasmonic_quality_−ε1/ε2_at_633_nm": 0.21, "colour_CIELAB": {"L*": 79, "a*": 0, "b*": 0, "C*": 0}, "sunlight_absorbed_by_an_opaque_piece_percent": 42, "daylight_through_a_10_nm_film_percent": 30, "width_of_hyperbolic_range_eV": 0.0, "absorption_of_a_small_sphere_in_water_um2_per_um3": {"400 to 700 nm": 22, "700 to 1350 nm": 6.3}, "mean_interband_ε2_from_800_to_2500_nm": 31}, "ground_state": {"method": "r²SCAN", "program": "dft", "energy_above_hull_meV_per_atom": 93, "magnetic_order": "none"}, "notes_on_the_results": {"notes": ["The free electrons' plasma energy is 2.75 eV (3.0 along b, 2.9 at 17° from c and 2.3 at 37° from a). The plasmon is given for light polarised in the direction in which the crystal conducts best. That polarisation's ε₁ first rises through zero at 6.45 eV, but with an ε₂ of 2.7 that is too damped to count as a plasmon. With such a loss a zero counts only if its width is under a fifth of its energy, and this one's width is more than that energy. The lowest zero that is sharp, or has little loss, is the plasmon at 9.68 eV.", "For light polarised in the direction in which the crystal conducts best, the ε₂ of the transitions between bands is already over 1 at 0.3 eV, the lowest energy that is looked at, so no onset is given. A clear window, in which it stays under 1 just above the plasmon, is looked for only where the plasmon lies under 5 eV.", "At 633 nm, by axis, ε is −9.1 + 17i at 4° from c, −4.7 + 16i along b and 3.7 + 15i nearly perpendicular to the bc plane. Depending on the polarisation, the reflectance runs from 46 to 63%, a contrast of 18 points by the unrounded values.", "Between 0.5 and 5 eV, a small sphere of it in water absorbs with its most prominent peak at 4.08 eV, where its cross-section for each volume is 99 μm² per μm³ and ε is −2.2 + 2.7i for the polarisation that absorbs most. The sphere's plasmon needs ε₁ near −3.5 and a small ε₂.", "From 0.78 eV to 2.21 eV, ε₁ is negative for one polarisation and positive for another, and that is the widest of several such stretches. But to count as hyperbolic it has to be larger in size than ε₂ in both, and no such range is 0.05 eV wide. Within that stretch it comes nearest at 1.64 eV, where ε is −7.9 + 24i at 3° from c and 4.8 + 14i nearly perpendicular to the bc plane."]}, "run_times": {"this_property": ["r²SCAN single point with independent-particle optics (9 atoms, 240 k-points, 120-point k-mesh for the optics, 147 bands, k·p interpolation between the k-points): 3.2 min on 4 vCPUs (Intel Xeon)."]}}